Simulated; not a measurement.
{"series": "Guests making the same hops into vacancies of amorphous Ru₇₂B₂₈, in which only the guest changes", "guest": "Zr", "host": "amorphous Ru₇₂B₂₈", "what": "One Zr atom on a site of Ru, hopping into a vacancy of that site's element beside it. A real glass needn't diffuse by vacancies, which can close up, above all when it's warm.", "method": "Plane-wave PAW DFT in our DFT code, in neutral cells at the host's own lattice, with a Gaussian smearing of 0.1 eV and no vibrational terms. r²SCAN relaxed the atoms to about 0.025 eV/Å, and ran climbing-image elastic bands to 0.06, at the one k-point (¼, ¼, ¼) and without the program's default test that a top has only one unstable direction. Its energies are single points with a search for lower electronic states, on a shifted 2×2×2 mesh, with a smooth cutoff centred on 510 eV, and are extrapolated to no smearing. PBEsol and RPBE have the same structures, scaled to the host's volume in that functional, with no relaxation or search of their own, so a very low barrier can come out negative. They start from r²SCAN's state, or for a foreign guest from V to Ni afresh, with a moment on it.", "search": "The learned potential PET-MAD-S 1.6 tried 24 random vacancies, each with up to three of its nearest like atoms. 24 stayed open at both ends of a hop with a barrier, and each took its easiest such hop. r²SCAN ran 12 of them for the host's own atom, and these are among those that it confirmed. So they aren't a fair sample of all its sites, and probably favour that atom over a guest. A guest starts from that atom's band. The potential also relaxed three bowed paths for it, and r²SCAN ran the lowest that went another way, if that was about as low. Other neighbours' hops, and the vacancy's way back round the guest, weren't tried.", "definitions": "The substitution energy is that of exchanging a host atom for the guest, with both elements as reservoirs. It and the binding count from any lower state to which the host relaxed once its atom was put back (host_settled_by_eV). A vacancy's formation energy is against its own element too. The binding is positive where the guest makes the vacancy cheaper to form. The barrier is the path's top over its start. The activation over the host's own atom is the guest's barrier, less that atom's on the same hop and less the binding. An element's reference is its crystal, relaxed in each functional: hexagonal close-packed Zr; hexagonal close-packed Ru. A rate is (kT/h) exp(−barrier/kT), with that prefactor assumed, for a guest that is already at the start. It ignores the hop back, and so is no rate of diffusion. Neighbours lie within 0.45 Å of the sum of the two covalent radii. Charges and volumes are Bader's, and are null where the program warned of unstable basins at or beside the guest, and for Be, whose charges proved erratic. Moments are Hirshfeld's, and in a host that is otherwise no magnet a small one on the cell alone may be an artefact. atoms_near lists those within 3.6 Å of the guest, by their x, y and z from it in Å. band is at the one k-point, and gives each image's distance of the guest from its start in Å, and its energy in eV. Of the other bands, an unfinished one was usually stopped as too high, so its top is no saddle, and one to no well ends under 0.05 eV below its top. band's_warnings are the program's own codes. estimated_change_at_a_relaxed_volume_eV comes from the pressures and the bulk modulus, and isn't included in any value.", "lab_check": "This missed its check. In 16 cases in Pd–Cu–Si and Fe–Ni–B glasses, changes between guests in the main method's mean activation over the host's own atom were set against those in measured activation energies of diffusion (as tabulated by Faupel et al., Rev. Mod. Phys., 2003). They were off by a mean of 0.92 eV, or 105% of their measured size, and 20 of the 45 over 0.3 eV had the right sign. No barrier, binding, substitution energy or vacancy's energy was checked by itself.", "known_errors": "Sites differ, and one guest's barriers in one host scatter by a median 60% of their mean. A missed path leaves a barrier too high. Twice as many bowed paths from another seed moved 48 barriers by a mean of 0.000 eV (0.0% of their mean size). Going from the one k-point to the mesh moved 1309 barriers of voids and vacancies by a mean of 0.05 eV (5% of their mean size), and a 3×3×3 mesh then moved 16 voids' barriers by a mean of 0.02 eV (1% of their mean size). VASP's r²SCAN, on the same structures, differed from 23 barriers by a mean of 0.005 eV (0.5% of their mean size). The test of a top's order left 13 voids' barriers unchanged, 12 of them in metallic glasses. Three more, in trial cells of nitrides, gave no comparison, as the repeat found a lower start. No larger cell was tried.", "the_host": {"cells": "3 periodic cells with no surface, chosen from four or five for a low energy and no strong Bragg peak, though so small a cell can be partly ordered or demixed. Learned potentials quenched them from the melt (NEP89, under 1 GPa, at about 10, 40 and 600 K/ps). The learned PET-MAD-S 1.6 annealed each briefly and kept whichever of 270 or more local disturbances, swaps of unlike atoms among them, lowered it, and r²SCAN relaxed it to about zero stress. Such a glass can still settle further, and a deposited film can be more porous, less pure or crystalline.", "atoms_in_a_cell": {"B": 30, "Ru": 78}, "in_r²SCAN_without_spin": {"density_g_cm3": 10.73, "one_cell's_rough_bulk_modulus_GPa": 310, "states_at_the_Fermi_level_per_eV_and_atom": 0.76, "mean_Bader_charges_e": {"B": -0.12, "Ru": 0.05}}}, "over_the_hops": {"on_Ru_sites": {"substitution_energy_eV": {"count": 4, "mean": {"r²SCAN": -1.11, "PBEsol": -0.97, "RPBE": -1.03}, "r²SCAN's_range": [-1.4, -0.86], "r²SCAN's_standard_error": 0.11, "methods'_agreement_beyond_0.05_eV": {"on_each_member's_sign": {"agree": 4, "disagree": 0}, "on_each_pair's_order": {"agree": 5, "disagree": 0, "too_close_to_tell": 1}}}, "activation_over_the_host's_own_atom_eV": {"count": 1, "mean": {"r²SCAN": -1.73, "PBEsol": -1.79, "RPBE": -1.53}, "methods'_agreement_beyond_0.05_eV": {"on_each_member's_sign": {"agree": 1, "disagree": 0}}}}}, "hops": [{"hop": 1, "cell": 1, "between_sites_of": "Ru", "no_barrier": "From both sites the guest relaxed to within 1 Å of one place, so it makes no hop between them.", "no_binding": "The guest's places with and without the vacancy are 1.4 Å apart, so the difference between two sites might count as binding.", "doubts": ["At the start, the guest lies over 1 Å from its place in the hop of the host's own atom."], "substitution_energy_eV": {"r²SCAN": -1.09, "PBEsol": -0.89, "RPBE": -1.0}, "barrier_of_the_host's_own_atom_eV": {"r²SCAN": 0.53, "PBEsol": 0.41, "RPBE": 0.45}, "vacancy's_formation_energy_with_no_guest_eV": {"r²SCAN": 1.32, "PBEsol": 1.59, "RPBE": 1.26}, "in_r²SCAN": {"with_no_vacancy": {"distance_from_the_site_Å": 0.2, "neighbours": {"B": {"count": 3, "shortest_Å": 2.41, "mean_Å": 2.46}, "Ru": {"count": 11, "shortest_Å": 2.64, "mean_Å": 2.86}}, "charge_e": 1.66, "volume_Å³": 11.4, "moment_μB": 0.0}, "at_the_start": {"neighbours": {"B": {"count": 5, "shortest_Å": 2.51, "mean_Å": 2.81}, "Ru": {"count": 13, "shortest_Å": 2.7, "mean_Å": 3.12}}, "charge_e": 1.8, "volume_Å³": 13.1, "moment_μB": 0.0, "atoms_near": "B 0.61 1.75 1.69; Ru -2.27 -1.34 -0.57; Ru -0.62 1.43 -2.26; B -1.24 -2.26 1.05; B 1.65 -1.89 -1.37; Ru -0.47 -1.44 -2.44; B -1.49 2.44 -0.54; Ru 1.41 -0.47 2.52; Ru 2.54 1.41 0.65; B 0.53 -2.49 1.55; Ru 0.64 2.98 -0.08; Ru 2.37 -1.99 0.58; Ru -0.02 -3.14 -0.45; Ru -0.89 1.01 3.03; Ru 2.18 1.71 -1.88; Ru -2.69 -0.45 1.96; Ru -3.12 1.10 -0.67; Ru 1.76 -0.54 -3.04"}}}, {"hop": 2, "cell": 1, "between_sites_of": "Ru", "no_barrier": "From both sites the guest relaxed to within 1 Å of one place, so it makes no hop between them.", "no_binding": "The guest's places with and without the vacancy are 1.3 Å apart, so the difference between two sites might count as binding.", "doubts": ["At the start, the guest lies over 1 Å from its place in the hop of the host's own atom."], "substitution_energy_eV": {"r²SCAN": -1.4, "PBEsol": -1.29, "RPBE": -1.28}, "barrier_of_the_host's_own_atom_eV": {"r²SCAN": 0.56, "PBEsol": 0.57, "RPBE": 0.46}, "vacancy's_formation_energy_with_no_guest_eV": {"r²SCAN": 1.85, "PBEsol": 2.08, "RPBE": 1.79}, "in_r²SCAN": {"with_no_vacancy": {"distance_from_the_site_Å": 0.2, "neighbours": {"B": {"count": 3, "shortest_Å": 2.5, "mean_Å": 2.67}, "Ru": {"count": 11, "shortest_Å": 2.64, "mean_Å": 2.83}}, "charge_e": 1.61, "volume_Å³": 11.6, "moment_μB": 0.0}, "at_the_start": {"neighbours": {"B": {"count": 6, "shortest_Å": 2.49, "mean_Å": 2.77}, "Ru": {"count": 11, "shortest_Å": 2.75, "mean_Å": 3.03}}, "charge_e": 1.77, "volume_Å³": 12.7, "moment_μB": 0.0, "atoms_near": "B -1.65 -0.98 -1.58; B 1.60 -0.80 1.88; B 2.44 0.52 0.93; Ru -0.69 -0.52 2.61; Ru 0.85 1.88 1.83; Ru -0.07 0.40 -2.75; Ru -1.69 -2.24 0.48; Ru 1.68 2.24 -0.66; B -2.07 0.69 -1.90; B 1.91 -0.01 -2.26; B 1.11 -2.72 -0.58; Ru -3.08 -0.15 -0.20; Ru 0.62 -2.66 1.53; Ru -2.13 1.53 1.72; Ru -0.24 -2.41 -2.07; Ru 2.76 -1.66 0.23; Ru -2.34 2.53 -0.83"}}}, {"hop": 3, "cell": 2, "between_sites_of": "Ru", "no_barrier": "From both sites the guest relaxed to within 1 Å of one place, so it makes no hop between them.", "no_binding": "The guest's places with and without the vacancy are 2.2 Å apart, so the difference between two sites would count as binding.", "doubts": ["At the start, the guest lies over 1 Å from its place in the hop of the host's own atom."], "substitution_energy_eV": {"r²SCAN": -1.11, "PBEsol": -0.95, "RPBE": -0.98}, "barrier_of_the_host's_own_atom_eV": {"r²SCAN": 0.37, "PBEsol": 0.34, "RPBE": 0.35}, "vacancy's_formation_energy_with_no_guest_eV": {"r²SCAN": 1.36, "PBEsol": 1.6, "RPBE": 1.32}, "in_r²SCAN": {"with_no_vacancy": {"distance_from_the_site_Å": 0.1, "neighbours": {"B": {"count": 2, "shortest_Å": 2.48, "mean_Å": 2.67}, "Ru": {"count": 13, "shortest_Å": 2.57, "mean_Å": 2.91}}, "charge_e": 1.62, "volume_Å³": 11.3, "moment_μB": 0.0}, "at_the_start": {"neighbours": {"B": {"count": 4, "shortest_Å": 2.45, "mean_Å": 2.51}, "Ru": {"count": 11, "shortest_Å": 2.64, "mean_Å": 2.93}}, "charge_e": 1.74, "volume_Å³": 12.1, "moment_μB": 0.0, "atoms_near": "B -2.35 0.71 -0.06; B -1.34 2.08 0.30; B 0.74 1.44 -1.92; B -0.07 -0.02 -2.59; Ru 2.33 -0.85 0.91; Ru 0.23 -1.08 2.48; Ru 0.22 -2.70 0.37; Ru 2.07 -0.40 -1.93; Ru -1.52 1.62 -1.86; Ru -2.17 -1.64 1.15; Ru -1.99 0.78 2.11; Ru 2.64 1.54 -0.28; Ru -0.14 -2.11 -2.26; Ru -2.61 -0.89 -1.44; Ru 0.37 3.11 -0.51"}}}, {"hop": 4, "cell": 3, "between_sites_of": "Ru", "substitution_energy_eV": {"r²SCAN": -0.86, "PBEsol": -0.74, "RPBE": -0.85}, "activation_over_the_host's_own_atom_eV": {"r²SCAN": -1.73, "PBEsol": -1.79, "RPBE": -1.53}, "barrier_of_the_host's_own_atom_eV": {"r²SCAN": 1.7, "PBEsol": 1.74, "RPBE": 1.56}, "vacancy's_formation_energy_with_no_guest_eV": {"r²SCAN": 1.11, "PBEsol": 1.45, "RPBE": 1.13}, "in_r²SCAN": {"with_no_vacancy": {"distance_from_the_site_Å": 0.3, "neighbours": {"B": {"count": 4, "shortest_Å": 2.42, "mean_Å": 2.54}, "Ru": {"count": 11, "shortest_Å": 2.66, "mean_Å": 2.93}}, "charge_e": 1.7, "volume_Å³": 11.7, "moment_μB": 0.0}, "at_the_start": {"neighbours": {"B": {"count": 4, "shortest_Å": 2.38, "mean_Å": 2.48}, "Ru": {"count": 10, "shortest_Å": 2.5, "mean_Å": 2.87}}, "charge_e": 1.69, "volume_Å³": 11.7, "moment_μB": 0.0, "atoms_near": "B -0.79 0.34 -2.22; B 2.06 1.09 0.77; Ru -1.90 -0.84 1.39; B 0.10 -1.65 1.91; B 0.99 -0.18 -2.33; Ru 0.60 2.01 -1.66; Ru 2.28 -0.96 1.15; Ru 0.18 2.47 1.23; Ru -0.64 -2.80 0.10; Ru 1.39 -2.10 -1.41; Ru 0.12 0.26 2.89; Ru -2.28 -1.22 -1.35; Ru 2.72 0.45 -1.19; B -1.41 2.11 -2.21; Ru -2.34 1.48 2.13"}, "at_the_top": {"neighbours": {"B": {"count": 4, "shortest_Å": 2.4, "mean_Å": 2.51}, "Ru": {"count": 10, "shortest_Å": 2.52, "mean_Å": 2.89}}, "charge_e": 1.69, "volume_Å³": 11.8, "moment_μB": 0.0, "atoms_near": "B -0.87 0.54 -2.17; B 1.99 1.16 0.85; B 0.07 -1.59 1.95; Ru -1.92 -0.77 1.44; Ru 0.52 2.07 -1.57; B 1.21 -0.26 -2.36; Ru 2.27 -0.89 1.24; Ru 1.37 -2.09 -1.31; Ru 0.11 2.51 1.32; Ru -0.72 -2.78 0.17; Ru -2.31 -1.13 -1.30; Ru 2.70 0.56 -1.09; Ru 0.08 0.30 2.95; B -1.47 2.29 -2.22"}, "moving_most_across_the_top": "B, 2.7 Å from the guest", "at_the_end": {"neighbours": {"B": {"count": 3, "shortest_Å": 2.43, "mean_Å": 2.48}, "Ru": {"count": 11, "shortest_Å": 2.64, "mean_Å": 2.9}}, "charge_e": 1.71, "volume_Å³": 11.9, "moment_μB": 0.0}, "jump_Å": 2.15, "neighbours_left_behind": 8, "other_atoms_that_moved_over_1_Å": [], "band": [[0.0, 0.0], [0.1, 0.08], [0.3, -0.2], [0.5, -0.34], [0.8, -0.12], [1.6, -0.19], [2.0, -0.56], [2.0, -0.68], [2.1, -0.43], [2.1, -0.47], [2.1, -0.4]], "band's_warnings": ["neb_end_point"], "moved_with_spin": false, "rise_in_the_cell's_pressure_from_start_to_top_GPa": 0.17, "estimated_change_at_a_relaxed_volume_eV": {"barrier": 0.0}}}], "run_times": ["r²SCAN relaxations and elastic bands in our DFT code, for a hop into a vacancy, 4 runs (107 atoms): 33 to 49 s each on one H200.", "searches for lower electronic states, and single points in r²SCAN, PBEsol and RPBE, in our DFT code, 4 runs (107 atoms): 2,518 to 3,201 s each on 16 vCPUs (AMD EPYC, Intel Xeon).", "a search for paths on the learned potential PET-MAD-S 1.6, 4 runs (107 atoms): 62 to 723 s each on 4 vCPUs (AMD EPYC).", "r²SCAN relaxations and elastic bands in our DFT code, for a hop into a vacancy, 4 runs (107 atoms): 19 to 46 s each on one H100.", "searches for lower electronic states, and single points in r²SCAN, PBEsol and RPBE, in our DFT code, 9 runs (107 to 108 atoms): 31 to 98 s each on one H100.", "r²SCAN relaxations in our DFT code, of a guest on the host's site, 4 runs (108 atoms): 135 to 442 s each on 8 vCPUs (AMD EPYC 9755).", "r²SCAN relaxation of an element's crystal in our DFT code, 2 runs (2 atoms): 12 s each on 8 vCPUs (AMD EPYC).", "PBEsol relaxation of an element's crystal in our DFT code, 2 runs (2 atoms): 8 to 9 s each on 8 vCPUs (AMD EPYC).", "RPBE relaxation of an element's crystal in our DFT code, 2 runs (2 atoms): 8 to 9 s each on 8 vCPUs (AMD EPYC).", "searches for lower electronic states, and single points in r²SCAN, PBEsol and RPBE, in our DFT code, 2 runs (108 atoms): 33 to 41 s each on one H200."]}